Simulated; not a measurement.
{"formula": "CoFeAlO4", "space_group": "P4_1", "property": "Bader charges", "method": {"name": "r²SCAN+U (U = 2.3 eV on Co and 2.5 eV on Fe), with Bader's analysis of the density", "program": "our DFT code", "known_error": "In our tests on over 100 crystals, our DFT code's and VASP's mean charges of an element differed by 0.01 e in the median, and by about 0.3 e at most, in perchlorates, where our DFT code's match a calculation with all the electrons."}, "notes": ["Sites are numbered by element in the order of the structure's list, and are given only where an element's atoms differ by 0.05 e or more.", "A Bader charge is not an oxidation state: in a salt it's usually smaller, and in an alloy it also counts how the atoms share the space.", "Our own script averages the atoms' charges, and gives any maximum of the density on a bond between two like atoms of a non-metal or metalloid to those atoms.", "The remaining notes are on the crystal's structure and ground state.", "In our tests on oxides, the gap in r²SCAN with a U missed measured ones by 0.5 eV on average, and was about as often too wide as too narrow.", "r²SCAN+U can choose the wrong magnetic order, or give one to a crystal that really has none.", "With a U, an order of the d orbitals can distort a crystal far more than it really does."], "values": {"mean_charges_e": {"Co": 1.39, "Fe": 1.84, "Al": 2.59, "O": -1.45}, "charges_of_unlike_sites_e": {"O1": -1.4, "O2": -1.4, "O3": -1.51, "O4": -1.51}, "mean_basin_volumes_Å3": {"Co": 8.6, "Fe": 9.4, "Al": 3.2, "O": 12.2}}, "structure": {"cell": {"a": 5.852, "c": 8.157}, "sites": [["Co", "4a", 0.0004, 0.2484, 0], ["Fe", "4a", 0.2538, 0.7455, 0.1243], ["Al", "4a", 0.2511, 0.4992, 0.7488], ["O", "4a", 0.0205, 0.7283, 0.7528], ["O", "4a", 0.0233, 0.2667, 0.7444], ["O", "4a", 0.2668, 0.4833, 0.9828], ["O", "4a", 0.2685, 0.5152, 0.5161]], "relaxed_in": "r²SCAN+U (U = 2.3 eV on Co and 2.5 eV on Fe)", "starting_structure": "a calculated one from the Open Quantum Materials Database"}, "ground_state": {"method": "r²SCAN+U", "program": "our DFT code", "energy_above_hull_meV_per_atom": 20, "magnetic_order": "ferrimagnetic"}, "notes_on_the_results": {"notes": ["The remaining notes are on the crystal's structure and ground state.", "The crystal's structure is within 0.1 Å of space group P4_122.", "The crystal's relaxation began in space group P4_122 with 28 atoms in the primitive cell, and didn't keep that symmetry."]}, "run_times": {"this_property": ["Our DFT code, r²SCAN+U single point with Bader charges (28 atoms, 150 k-points, spin-polarised): 98 s on 16 vCPUs (AMD EPYC)."]}}